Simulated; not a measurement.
{"formula": "CsCOF3", "space_group": "P2_1/c", "property": "effective masses", "method": {"name": "r²SCAN without spin–orbit coupling or phonons, as the bare bands' conductivity masses, averaged over each edge's carriers at 300 K", "program": "The DFT code and BoltzTraP2 26.3.1", "known_error": "We have no test on bands as narrow as its holes', whose masses depend strongly on the functional, and whose real carriers often hop as small polarons, while in our tests the electrons' masses of 12 semiconductors were 8% off HSE06's."}, "notes": ["A carrier's mass is the harmonic mean over directions.", "The distance to the next band is the least at one k-point, among the states within 0.1 eV of the edge.", "A density-of-states mass gives the effective density of states at 300 K, and can lie under the conductivity mass where a band isn't parabolic.", "Values are capped at 50 mₑ. A heavier mass is only rough, and the interpolation's noise can make it far too light.", "Coordinates of k are in the reciprocal axes of the conventional cell.", "The remaining notes are on the crystal's structure and ground state.", "The gap of a halide in r²SCAN is typically 25 to 35% too narrow, by our tests."], "values": {"electron_mass_mₑ": 0.55, "electron_masses_by_direction_mₑ": {"along b": 0.54, "at 3° from the normal to the ab plane": 0.55, "at 3° from a": 0.57}, "electron_density_of_states_mass_mₑ": 0.55, "effective_density_of_conduction_states_at_300_K_per_cm3": 1e+19, "conduction_bottom_at": "Γ", "distance_to_the_next_conduction_band_eV": 1.04, "hole_mass_mₑ": 45, "hole_masses_by_direction_mₑ": {"along b": 32, "at 3° from a": 37, "at 3° from the normal to the ab plane": "over 50"}, "hole_density_of_states_mass_mₑ": 29, "effective_density_of_valence_states_at_300_K_per_cm3": 4e+21, "valence_top_at": "near k = (0.42, 0, −0.28)", "distance_to_the_next_valence_band_eV": 0.0}, "structure": {"cell": {"a": 5.906, "b": 7.764, "c": 9.513, "beta": 90.67}, "sites": [["Cs", "4e", 0.2289, 0.1567, 0.1811], ["C", "4e", 0.2397, 0.7062, 0.0645], ["O", "4e", 0.0689, 0.7076, 0.5818], ["F", "4e", 0.2659, 0.6282, 0.9324], ["F", "4e", 0.2746, 0.5668, 0.1582], ["F", "4e", 0.4504, 0.703, 0.5797]], "relaxed_in": "r²SCAN", "starting_structure": "a calculated one from the Materials Project"}, "ground_state": {"method": "r²SCAN", "program": "dft", "energy_above_hull_meV_per_atom": 0, "magnetic_order": "none"}, "notes_on_the_results": {"notes": ["Holes, whose edge lies at a point near k = (0.42, 0, −0.28): 32.2 mₑ along b, 36.6 at 3° from a and 110 at 3° from the normal to the ab plane, with a harmonic mean of 44.7. Their density-of-states mass, with all bands and valleys, is 29.3 mₑ. At the edge's own wavevector, the next band lies 0.02 eV lower. Among the states within 0.1 eV of the edge, that vertical distance falls to zero."]}, "run_times": {"this_property": ["r²SCAN single point with band energies, 5 runs (24 atoms, 24 k-points): from 9 s (bands at 40 k-points) to 23 s (bands at 171 k-points) on 16 vCPUs (AMD EPYC), summing to 86 s.", "r²SCAN single point with band energies (24 atoms, 24 k-points, bands at 1 k-point): 11 s on 4 vCPUs (AMD EPYC).", "BoltzTraP2, band interpolation and Boltzmann transport (24 atoms, 9 bands, 319 irreducible k-points): 7 s on 4 vCPUs (AMD EPYC).", "Together these used 24 vCPU-minutes."]}}